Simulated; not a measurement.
{"formula": "Ca2Ni", "space_group": "Pnma", "property": "relaxed structure and formation energy", "method": {"name": "r²SCAN+rVV10", "program": "dft", "known_error": "On layered crystals in our tests, it missed measured formation enthalpies by 0.08 eV per atom and volumes by 1.9% on average. Its competing phases and elements may have used any of our builds. Put on one zero, their energies agreed within 0.13 meV per atom in nine of ten, but about one magnetic run in fifty ended in another state."}, "notes": ["A learned potential took the relaxation's first steps, and DFT finished it. No distortion of lower symmetry was looked for, except any that an order of spins or orbitals brings, so the crystal may be unstable against one.", "The hull is built from a list of measured and predicted phases of these elements, in the same method. Most of those were relaxed by a learned potential and then loosely by DFT, which in a few left the potential's cell as it was.", "In our tests the cohesive energies of 22 transition metals missed by 0.4 eV per atom on average, and a compound carries its elements' errors in proportion.", "The states at the Fermi level are averaged over about 0.1 eV.", "A label such as Ca1 counts that element's sites, in the structure's order.", "The formation energy is relative to fcc Ca and ferromagnetic fcc Ni."], "caution": "Some of these results are doubtful; see the notes after them.", "values": {"formation_energy_eV_per_atom": -0.055, "energy_above_hull_meV_per_atom": 9, "cohesive_energy_eV_per_atom": 3.17, "band_gap_eV": 0.0, "states_at_fermi_level_per_eV_per_atom": 0.66, "unenhanced_sommerfeld_coefficient_mJ_per_K2_per_mol_of_atoms": 1.55, "density_g_per_cm3": 2.69, "volume_Å3_per_atom": 28.59, "magnetic_order": "none", "dimensions_of_bonding": 2, "is_polar": false, "nearest_neighbours_Å": {"Ni–Ni": 2.32, "Ca–Ni": 2.85}, "neighbours": {"Ca1": "3 Ni (1 at 2.85 and 2 at 2.93 Å) and 9 Ca at 3.70 to 3.97 Å", "Ca2": "4 Ni (3 at 2.94 and 1 at 3.39 Å) and 9 Ca at 3.60 to 3.97 Å", "Ni": "2 Ni at 2.32 Å (118° apart) and 7 Ca (6 at 2.85 to 2.94 and 1 at 3.39 Å)"}, "lowest_mixture_of_other_formulas": [{"formula": "Ca3Ni2", "space_group": "C2/m", "share_of_atoms": 0.833, "formation_energy_eV_per_atom": -0.078, "structure_is_from": "our own calculations"}, {"formula": "Ca", "share_of_atoms": 0.167}], "energy_above_that_mixture_meV_per_atom": 9}, "structure": {"cell": {"a": 5.958, "b": 3.97, "c": 14.505}, "sites": [["Ca", "4c", 0.1287, 0.25, 0.1608], ["Ca", "4c", 0.364, 0.25, 0.9129], ["Ni", "4c", 0.4047, 0.25, 0.5131]], "relaxed_in": "r²SCAN+rVV10", "before_relaxation": {"source": "a calculated one from the Open Quantum Materials Database", "space_group": "Pnma", "cell": {"a": 5.961, "b": 4.016, "c": 14.497}, "sites": [["Ca", "4c", 0.1291, 0.25, 0.1606], ["Ca", "4c", 0.365, 0.25, 0.9129], ["Ni", "4c", 0.3968, 0.25, 0.5146]]}}, "notes_on_the_results": {"notes": ["The strongest bonds, judged by their lengths, form layers, and the shortest contact between those is Ca–Ca at 3.95 Å.", "Learned potentials relaxed some other structures of this formula and put them higher, and DFT didn't calculate them. The nearest are in space groups I4/mcm and P6_222, and are estimated to lie about 100 and 115 meV per atom higher.", "The relaxed crystal is itself among the listed phases, one from OQMD.", "No lower state came from starting with parallel or opposed spins.", "The Ca–Ca contact of 3.95 Å isn't counted as a bond, but is at most 5% longer than the bonds in Ca metal, so the crystal's bonding may well be three-dimensional after all."]}, "run_times": {"relaxation_and_ground_state": ["The learned potential PET-OMat, first guess at the structure, which DFT may not use (12 atoms): 8 s on 4 vCPUs (AMD EPYC).", "r²SCAN+rVV10 single point, 4 runs (12 atoms): from 19 s (112 k-points, light settings) to 37 s (150 k-points, light settings) on 4 vCPUs, summing to 2.0 min.", "r²SCAN+rVV10 single point, 9 runs: from 9 s (12 atoms, 294 k-points) to 79 s (24 atoms, 56 k-points, spin-polarised, light settings) on 16 vCPUs (AMD EPYC), summing to 4.7 min.", "r²SCAN+rVV10 relaxation (12 atoms, 112 k-points, 6 steps): 14 s on 16 vCPUs (AMD EPYC).", "r²SCAN+rVV10 single point with band energies (12 atoms, 140 k-points, bands at 138 k-points): 12 s on 16 vCPUs (AMD EPYC).", "Together these used 91 vCPU-minutes."]}}